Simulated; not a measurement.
{"film": "amorphous In–Ga–Zn oxide (In:Ga:Zn = 1:2:1)", "defect": "an oxygen vacancy", "method": "Plane-wave PAW DFT in VASP 6.6.1, with the potentials In_d, Ga_d_GW, Zn, O and H, at 450 eV, in a periodic amorphous cell of about 72 metal atoms, made self-consistent at the one k-point (¼, ¼, ¼). Each run begins with a rough one in PBEsol, which in a charged cell gives a BRMIX warning, as it starts from neutral atoms. Every run is a single point at a structure that r²SCAN relaxed in our DFT code, in a cell that a learned potential had quenched. A defect's structure is a minimum from a search about one site. It needn't be the lowest there, nor its charge the stable one. The cell has one defect for about 100 O, and a uniform background cancels any charge. Its O are matched to the perfect film's by the least movement, which also names any vacant site, and a distance from the defect is from the nearest of that site and its H. r²SCAN and LAK are meta-GGAs, and HSE06 is a screened hybrid. A shift is a core electron's binding energy, as XPS sees it, less its element's mean in the perfect cell. An initial-state shift has no hole, and is that of the depth of r²SCAN's 1s level, for the metals too. A shift with the hole comes from the cost in total energy of taking an electron from one atom's O 1s, In 3d, Ga 2p or Zn 2p shell and out of the cell, while the valence electrons relax, without spin, and the atoms and the other core electrons are held. That cost less the 1s level's depth is set against its mean over eight O, or two atoms of that metal, drawn at random from the perfect cell, and the difference is added to the initial-state shift. A defect's cell is aligned with the perfect one on the levels of the half of the atoms that lie furthest from the defect. The atoms described are any hydroxyl's O, the nearest metal to any H on metal and, where electrons are trapped, the nearby metal or pair of metals whose spheres gain most s electrons in r²SCAN. Beside an H, those must also match the metals that hold the electrons in our DFT code. If that leaves no O or no metal, the most changed one is added, which is that within 4 Å whose 1s level the defect moves most, up or down. In, Ga and Zn count as bonded to O within 2.65, 2.35 and 2.5 Å, and to H within 2.45, 2.2 and 2.25, and H to O within 1.3.", "film's_making": "The film is modelled by 8 cubic, periodic and stoichiometric cells of 171 atoms, with no surface and no hydrogen of their own. A learned potential cooled each from a melt, at 10 K/ps from 1,900 to 700 K, at no pressure. r²SCAN relaxed the cells to zero pressure, though a cube keeps a shear stress of about 1 GPa, and aged them: it put a vacancy (neutral, and +2) or a proton at each O, or a hydride beside each metal atom, relaxed, undid that and relaxed again, and kept any form that was over 0.04 eV lower with no O–O or metal–metal bond. A wider search can still find lower ones. A sputtered or ALD film isn't made so, and its structure may differ.", "known_errors": "An initial-state shift can have the wrong sign beside a defect: in our first 450 or so defects, r²SCAN's hole added 0.4 to 1.0 eV at a hydroxyl, and took 0.3 to 1.0 eV from a metal with trapped electrons, 0.2 ± 0.1 from a hydride's metal and 0.1 ± 0.2 from an O beside a vacancy. Beside a charged defect that was alone, with no free carriers, the shifts would be roughly 0.2 eV higher for each positive charge and lower for each negative one, which can be 100% of them, and that isn't added. The few drawn atoms leave the zero of the shifts with a hole unsure by about 0.04 eV, or 8% of a shift of 0.5 eV. In five defects' cells, a cutoff of 600 eV or four k-points moved r²SCAN's shifts by at most 0.01 eV, or 2% of their mean size. Between gases, such shifts were within about 5% of those of PySCF with all electrons, though each metal had only two or three gases. No larger cell was tried, and no second code has repeated a film.", "lab_check": "Against hydroxyls' measured O 1s shifts in eight crystalline hydroxides and oxyhydroxides, r²SCAN's were 14% (0.16 eV) off on average, mostly too small, which passes our bar of 25%. LAK's and HSE06's were 12% off. In amorphous InGaZnO₄, ZnGa₂O₄ and ZnAl₂O₄, seven separations of O 1s from a metal's line, less the same in that metal's own oxide, were 92% (0.23 eV) off in r²SCAN, which misses that bar, though the sources themselves scatter by 0.1 to 0.3 eV. The shifts of metal–metal bonds in GaSe and InSe had the right sign and were 33% too small, but are too few for a test. No shift at a vacancy or a hydride was checked.", "series": "XPS shifts: oxygen vacancies in amorphous In–Ga–Zn oxide (In:Ga:Zn = 1:2:1)", "cell": {"name": "cell 1, site 142", "atoms_with_no_defect": "In18 Ga36 Zn18 O99", "side_Å": 12.86, "film's_density_g/cm³": 5.66}, "charge": "0", "metals_about_the_vacant_site_in_the_perfect_film": "InGa2", "atoms_within_4_Å_of_the_defect_or_described_below,_by_their_numbers_in_this_cell,_xyz_in_Å": "the vacant site: 0.00 0.00 0.00; In 8: -0.34 1.58 -0.04; Ga 33: -0.14 -1.15 -1.21; O 167: 2.24 -0.74 -0.48; O 94: -1.92 -1.48 -0.89; O 110: 1.52 1.44 1.54; Ga 36: 2.60 -0.01 1.18; O 102: -1.04 2.10 1.91; O 165: 0.36 -0.65 -2.97; In 6: 2.08 0.46 -2.20; O 122: 0.48 -2.95 -1.35; O 95: -1.44 2.12 -2.12; Zn 54: -3.19 -0.12 -1.05; In 16: 0.21 1.05 3.25; O 91: 1.37 2.39 -2.25; O 79: 1.99 -0.88 2.82; O 155: -1.07 -0.62 3.54; O 108: -3.51 1.26 0.38; O 134: -0.48 3.76 -0.26; O 106: -2.31 -2.69 1.85", "about_this_form": ["In r²SCAN this form's highest filled level lies 0.3 to 0.7 eV under the conduction edge. ", "The film doesn't go back once this defect is undone, so its changes include a lasting rearrangement."], "atoms": [{"line": "O 1s of atom 102", "is": "the most changed O within 4 Å", "neighbours_(and_how_many_O_each_metal_has)": "In at 2.05 Å (5 O), In at 2.11 Å (5 O), In at 2.14 Å (4 O)", "from_the_defect_Å": 3.02, "in_the_perfect_film": "In at 2.06 Å (5 O), In at 2.06 Å (5 O), In at 2.11 Å (5 O)", "moved_from_there_Å": 0.41, "initial-state_shift_in_r²SCAN_eV": -0.7, "of_which_the_change_from_the_perfect_film_eV": -0.56, "shift_with_the_hole_eV": {"r²SCAN": -1.14, "LAK": -1.15, "HSE06": -1.16}}, {"line": "In 3d of atom 8", "is": "a metal with a share of the trapped electrons", "neighbours": "O at 2.14, 2.19, 2.41 and 2.44 Å; nearest metal Ga at 2.98 Å", "from_the_defect_Å": 1.62, "in_the_perfect_film": "O at 2.06, 2.10, 2.17, 2.20 and 2.44 Å; nearest metal Ga at 2.95 Å", "moved_from_there_Å": 0.87, "s_electrons_gained_in_r²SCAN": 0.16, "initial-state_shift_in_r²SCAN_eV": 0.13, "of_which_the_change_from_the_perfect_film_eV": -0.28, "shift_with_the_hole_eV": {"r²SCAN": -0.59, "LAK": -0.54, "HSE06": -0.64}}, {"line": "Ga 2p of atom 33", "is": "a metal with a share of the trapped electrons", "neighbours": "O at 1.83, 1.89 and 1.91 Å; nearest metal In at 2.92 Å", "from_the_defect_Å": 1.68, "in_the_perfect_film": "O at 1.79, 1.86, 1.86 and 1.90 Å; nearest metal In at 3.11 Å", "moved_from_there_Å": 0.25, "s_electrons_gained_in_r²SCAN": 0.05, "initial-state_shift_in_r²SCAN_eV": 0.17, "of_which_the_change_from_the_perfect_film_eV": 0.17, "shift_with_the_hole_eV": {"r²SCAN": -0.49, "LAK": -0.51, "HSE06": -0.5}}], "other_atoms_within_4_Å": {"columns": "the atom (and its neighbours), its distance from the defect in Å, its initial-state shift in r²SCAN, and the change in that from the perfect film, in eV", "rows": ["O 167 (In2Ga) 2.40 0.51 0.04", "O 94 (InGaZn) 2.58 -0.12 0.16", "O 110 (In3Ga, was In2Ga) 2.60 -0.14 0.12", "Ga 36 (5 O, was 4 O) 2.86 0.45 0.14", "O 165 (InGa2) 3.06 0.09 -0.27", "In 6 (5 O) 3.06 0.47 -0.05", "O 122 (Ga2Zn) 3.28 -0.16 -0.28", "O 95 (InGa2Zn) 3.33 -0.56 -0.51", "Zn 54 (4 O, was 5 O) 3.36 0.39 0.38", "In 16 (5 O) 3.42 0.15 -0.14", "O 91 (InGa2) 3.56 0.13 -0.09", "O 79 (InGa2) 3.57 0.49 -0.21", "O 155 (InGa2) 3.75 0.24 -0.33", "O 108 (InGaZn, was In2GaZn) 3.75 -0.16 -0.15", "O 134 (InGa2, was InGa2Zn) 3.79 -0.32 -0.22", "O 106 (In2Ga) 3.99 -0.53 -0.15"]}, "initial-state_shifts_in_r²SCAN_of_the_cell's_98_O": {"mean_change_from_the_perfect_film_of_the_13_within_4_Å_eV": -0.19, "greatest_eV": {"here": 0.68, "at_the_same_sites_in_the_perfect_film": 0.74}, "number_over_+0.8_eV": {"here": 0, "at_the_same_sites_in_the_perfect_film": 0}}, "mean_seconds_for_one_hole_on_16_vCPUs,_with_the_last_two_starting_from_r²SCAN's_orbitals": {"the start in PBEsol": 291, "r²SCAN": 537, "LAK": 591, "HSE06": 2855}, "run_times": ["r²SCAN ground state, with core levels and field gradients, in VASP, 2 runs (170 to 171 atoms): 574 to 694 s each on 16 vCPUs (AMD EPYC, Intel Xeon).", "single points with a core hole in r²SCAN, then LAK, then HSE06, in VASP, 3 runs (170 atoms): 3,639 to 5,447 s each on 16 vCPUs (AMD EPYC, Intel Xeon).", "LAK ground state, with core levels and field gradients, in VASP (170 atoms): 985 s on 16 vCPUs (AMD EPYC).", "HSE06 ground state, with core levels and field gradients, in VASP (170 atoms): 4,386 s on 16 vCPUs (AMD EPYC)."]}